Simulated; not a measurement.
{"formula": "ZnSnAsP", "space_group": "I2_12_12_1", "property": "point defect", "of": {"defect": "C on P's site"}, "method": {"name": "HSE06 supercell at one k-point, with the atoms held where r²SCAN left them after a search in PBEsol, and corrected for its size", "program": "VASP 6.6.1, with our DFT code for the band gap and the permittivities, and pydefect 0.10.1 for the correction", "known_error": "Only two deep acceptors' levels were checked, which were 0.06 and 0.13 eV deeper than measured."}, "notes": ["Charges from +1 to −1 were calculated, in a supercell of 48 atoms whose images lie 10.8 Å apart. There, at one mean-value k-point, away from Γ, VASP relaxed ten defect structures with PBEsol, and then, with r²SCAN, the best at each charge that the defect held. A relaxation stops, often at its first step in the second functional, once it is predicted to gain under 4 meV more in the first or 8 meV in the second, and that gain is counted. One that runs out of steps may have up to 50 meV left. The size correction (after Kumagai and Oba) uses a static permittivity of 14.1 to 14.3 by axis.", "Only the nearest neighbours are listed, so longer bonds may be left out.", "A shallow level's depth isn't the hybrid's own, since the model takes its mass and permittivity from the study in r²SCAN."], "caution": "Some of these results are doubtful; see the notes after them.", "structure": {"cell": {"a": 5.737, "b": 5.766, "c": 11.557}, "sites": [["Zn", "4c", 0, 0.25, 0.1164], ["Sn", "4c", 0, 0.25, 0.6236], ["As", "4a", 0.779, 0, 0.25], ["P", "4b", 0.25, 0.0169, 0]], "relaxed_in": "r²SCAN", "starting_structure": "a calculated one, made by putting other elements into a structure from the Materials Project or the Crystallography Open Database and relaxing it with the learned potential PET-OMat"}, "values": {"host_band_gap_eV": 1.14, "stable_charges": [0, -1], "transition_levels": [{"charges": "0/-1", "above_valence_band_eV": 0.02, "below_conduction_band_eV": 1.12, "kind": "shallow acceptor"}]}, "ground_state": {"method": "r²SCAN", "program": "our DFT code", "energy_above_hull_meV_per_atom": 5, "magnetic_order": "none"}, "notes_on_the_results": {"notes": ["VASP then ran HSE06 on two of the defect's structures and on the perfect cell, with the atoms held. Those are the states that were stable in r²SCAN or might become so, and the hybrid hasn't tested any other charge. The valence-band top is the perfect cell's highest level, moved by r²SCAN's step from its k-point to the true top, and the gap of 1.1 eV is HSE06's by our DFT code. These values leave out spin–orbit coupling, which narrows the ground state's gap by 0.06 eV.", "As the Fermi level rises through the gap, the defect's charge goes from 0 to −1. (0/−1) is shallow: no deeper state of its hole was found, and a hydrogen-like model with a calculated band mass of 0.3 free-electron masses binds it by roughly 0.021 eV. No positive state was found to be stable in the gap.", "Counting from the valence-band top, the study from r²SCAN's energies, in the same gap, has (0/−1) shallow, about 0.021 eV from the valence-band top by a hydrogen-like model.", "At a charge of −1, it has 2 Zn at 2.05 Å and 2 Sn at 2.19 Å, where P had 2 Zn at 2.38 Å and 2 Sn at 2.54 Å.", "In HSE06 some of the charge is in a band at a charge of 0, so that state is left out.", "These further numbers aren't settled. A state at a charge of 0 isn't counted, since some of the charge is in a band. If it is counted, then by HSE06's own states, at 0 and −1, (0/−1) lies 0.14 eV above the valence-band top. The energy of so spread a hole depends on the cell. At its one k-point, the perfect crystal's highest filled level lies 0.15 eV below the valence-band top, and the hole gains up to 0.11 eV by exchange with itself.", "The remaining notes are on the crystal's structure and ground state.", "At its size, the gap in r²SCAN is typically 20 to 40% too narrow, by our tests, and can be under half the real one."]}, "run_times": {"this_property": ["Our DFT code, r²SCAN single point (8 atoms, 48 k-points): 7 s on 4 vCPUs (AMD EPYC).", "Our DFT code, HSE06 single point with band energies (8 atoms, 75 k-points, bands at 1 k-point): 56 s on 16 vCPUs (AMD EPYC).", "Our DFT code, r²SCAN single point with band energies (8 atoms, 5×5×5 k-mesh, bands at 4 k-points): 12 s on 4 vCPUs (AMD EPYC).", "Our DFT code, r²SCAN DFPT Γ-point phonons, permittivity and Born charges with their ground state (8 atoms, 200 k-points, further k-points of its own for the field's response): 6.9 min on 16 vCPUs (AMD EPYC).", "pydefect, finite-size charge corrections, 10 runs: 2 to 4 s each on 4 vCPUs, summing to 29 s.", "Its runs, timed or not, include those on the perfect crystal, and the semilocal search for the defect's structures."]}}